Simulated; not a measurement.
{"formula": "CaAu4Ga2Al", "space_group": "R-3m", "property": "relaxed structure and formation energy", "method": {"name": "r²SCAN", "program": "our DFT code", "known_error": "On alloys and other crystals with few anions or none in our tests, it missed measured formation enthalpies by 0.05 eV per atom and volumes by 1.5% on average. Its competing phases and elements may have used any of our builds. Put on one zero, their energies agreed within 0.13 meV per atom in nine of ten, but about one magnetic run in fifty ended in another state."}, "notes": ["A learned potential took the relaxation's first steps, and DFT finished it. No distortion of lower symmetry was looked for, except any that an order of spins or orbitals brings, so the crystal may be unstable against one.", "The values with spin–orbit coupling rest on a further run, with no atom moved. All the others leave it out. In our tests on six compounds, our DFT code and VASP differed by 0.01 eV per atom on average in the coupling's effect on the formation energy.", "The hull is built from a list of measured and predicted phases of these elements, in the same method. Most of those were relaxed by a learned potential and then loosely by DFT, which in a few left the potential's cell as it was.", "In our tests the cohesive energies of 22 transition metals missed by 0.4 eV per atom on average, and a compound carries its elements' errors in proportion.", "The states at the Fermi level are averaged over about 0.1 eV.", "A label such as Au1 counts that element's sites, in the structure's order.", "The formation energy is relative to fcc Ca, fcc Au, α-Ga and fcc Al.", "Our list of phases has no other structure of this formula, so none was compared."], "structure": {"cell": {"a": 4.418, "c": 27.247}, "sites": [["Ca", "3a", 0, 0, 0], ["Au", "6c", 0, 0, 0.1389], ["Au", "6c", 0, 0, 0.4036], ["Ga", "6c", 0, 0, 0.2576], ["Al", "3b", 0, 0, 0.5]], "relaxed_in": "r²SCAN", "before_relaxation": {"source": "a calculated one from the Alexandria database", "space_group": "R-3m", "cell": {"a": 4.505, "c": 26.809}, "sites": [["Ca", "3a", 0, 0, 0], ["Au", "6c", 0, 0, 0.1398], ["Au", "6c", 0, 0, 0.4008], ["Ga", "6c", 0, 0, 0.256], ["Al", "3b", 0, 0, 0.5]]}}, "values": {"formation_energy_eV_per_atom": -0.435, "energy_above_hull_meV_per_atom": 85, "cohesive_energy_eV_per_atom": 3.57, "band_gap_eV": 0.0, "states_at_fermi_level_per_eV_per_atom": 0.29, "unenhanced_sommerfeld_coefficient_mJ_per_K2_per_mol_of_atoms": 0.67, "density_g_per_cm3": 10.76, "volume_Å3_per_atom": 19.19, "magnetic_order": "none", "formation_energy_with_spin_orbit_eV_per_atom": -0.448, "band_gap_with_spin_orbit_eV": 0.0, "states_at_fermi_level_with_spin_orbit_per_eV_per_atom": 0.3, "dimensions_of_bonding": 3, "is_polar": false, "nearest_neighbours_Å": {"Au–Ga": 2.55, "Au–Al": 2.63, "Ca–Au": 3.19}, "neighbours": {"Ca": "6 Au at 3.19 Å and 6 Ga at 3.28 Å", "Au1": "3 Al at 2.66 Å, 6 Au (3 at 2.97 and 3 at 3.16 Å) and 4 Ga (3 at 3.08 and 1 at 3.24 Å)", "Au2": "3 Ga at 2.55 Å, 1 Al at 2.63 Å, 3 Au at 3.16 Å and 3 Ca at 3.19 Å", "Ga": "7 Au (3 at 2.55, 3 at 3.08 and 1 at 3.24 Å) and 3 Ca at 3.28 Å", "Al": "8 Au (2 at 2.63 and 6 at 2.66 Å) [cube]"}, "shortest_distances_of_other_pairs_Å": {"Ga–Al": 3.56}, "lowest_mixture_of_other_formulas": [{"formula": "Ca2Au9Al3", "space_group": "C2/c", "share_of_atoms": 0.477, "formation_energy_eV_per_atom": -0.598, "structure_is_from": "Alexandria"}, {"formula": "CaAu2Ga2", "space_group": "P4/nmm", "share_of_atoms": 0.284, "formation_energy_eV_per_atom": -0.605, "structure_is_by_analogy": true}, {"formula": "AuGa2", "space_group": "Fm-3m", "share_of_atoms": 0.171, "formation_energy_eV_per_atom": -0.225, "structure_is_from": "the Materials Project"}, {"formula": "AuGaAl", "space_group": "P4/nmm", "share_of_atoms": 0.068, "formation_energy_eV_per_atom": -0.355, "structure_is_from": "OQMD"}], "energy_above_that_mixture_meV_per_atom": 85}, "notes_on_the_results": {"notes": ["No lower state came from starting with parallel spins."]}, "run_times": {"relaxation_and_ground_state": ["The learned potential PET-MAD, first guess at the structure, which DFT may not use (8 atoms): 18 s on 4 vCPUs (AMD EPYC).", "Our DFT code, r²SCAN single point, 5 runs (8 atoms): from 11 s (50 k-points, spin-polarised) to 16 s (722 k-points) on 4 vCPUs (AMD EPYC), summing to 64 s.", "Our DFT code, r²SCAN relaxation (8 atoms, 338 k-points, 5 steps): 10 s on 16 vCPUs (AMD EPYC).", "Our DFT code, r²SCAN single point with band energies (8 atoms, 392 k-points, bands at 156 k-points): 13 s on 16 vCPUs (AMD EPYC).", "Our DFT code, r²SCAN single point with density of states (8 atoms, 196 k-points, 1,568-point k-mesh for the density of states): 5 s on 16 vCPUs (AMD EPYC).", "Our DFT code, r²SCAN+SOC single point with density of states (8 atoms, 196 k-points, 1,568-point k-mesh for the density of states): 27 s on 16 vCPUs (AMD EPYC).", "Together these used 20 vCPU-minutes."]}}